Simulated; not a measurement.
{"formula": "C13H14Cl2N2O2RuS", "space_group": "P-1", "property": "Bader charges", "method": {"name": "r²SCAN+rVV10, with Bader's analysis of the density", "program": "our DFT code", "known_error": "In our tests on over 100 crystals, our DFT code's and VASP's mean charges of an element differed by 0.01 e in the median, and by about 0.3 e at most, in perchlorates, where our DFT code's match a calculation with all the electrons."}, "notes": ["Sites are numbered by element in the order of the structure's list, and are given only where an element's atoms differ by 0.05 e or more.", "A Bader charge is not an oxidation state: in a salt it's usually smaller, and in an alloy it also counts how the atoms share the space.", "Our own script averages the atoms' charges, and gives any maximum of the density on a bond between two like atoms of a non-metal or metalloid to those atoms.", "The remaining notes are on the crystal's structure and ground state.", "In a crystal of molecules, the gap in r²SCAN+rVV10 was typically 35 to 45% narrower than by G₀W₀ in our tests."], "values": {"mean_charges_e": {"N": -0.57, "H": 0.09, "Ru": 1.44, "C": 0.02, "O": -0.83, "S": 1.2, "Cl": -0.63}, "charges_of_unlike_sites_e": {"N1": -1.29, "N2": 0.14, "H1": 0.1, "H2": 0.11, "H3": 0.13, "H4": 0.03, "H5": 0.09, "H6": 0.06, "H7": 0.09, "H8": 0.08, "H9": 0.1, "H10": 0.05, "H11": 0.13, "H12": 0.08, "H13": 0.07, "H14": 0.1, "C1": -0.04, "C2": -0.02, "C3": -0.21, "C4": 0.47, "C5": -0.03, "C6": 0.5, "C7": -0.16, "C8": 0.0, "C9": -0.05, "C10": -0.01, "C11": -0.2, "C12": -0.04, "C13": -0.02, "O1": -1.26, "O2": -0.41, "Cl1": -0.66, "Cl2": -0.6}, "mean_basin_volumes_Å3": {"N": 11.7, "H": 6.2, "Ru": 12.2, "C": 11.0, "O": 15.4, "S": 15.2, "Cl": 31.7}}, "structure": {"cell": {"a": 8.443, "b": 8.888, "c": 11.766, "alpha": 98.97, "beta": 95.79, "gamma": 114.81}, "sites": [["N", "2i", 0.0216, 0.2384, 0.2372], ["N", "2i", 0.318, 0.8427, 0.8836], ["H", "2i", -0.0249, 0.8598, 0.3774], ["H", "2i", 0.0092, 0.6848, 0.4138], ["H", "2i", 0.0489, 0.4703, 0.3212], ["H", "2i", 0.0552, 0.4204, 0.9822], ["H", "2i", 0.1209, 0.7925, 0.3075], ["H", "2i", 0.1643, 0.8802, 0.0838], ["H", "2i", 0.174, 0.1542, 0.4464], ["H", "2i", 0.3366, 0.1385, 0.147], ["H", "2i", 0.3721, 0.62, 0.3151], ["H", "2i", 0.3653, 0.5096, 0.9546], ["H", "2i", 0.3713, 0.1569, 0.3964], ["H", "2i", 0.3825, 0.2401, 0.5461], ["H", "2i", 0.4605, 0.2967, 0.8665], ["H", "2i", 0.5202, 0.4457, 0.2306], ["Ru", "2i", 0.2469, 0.8912, 0.7592], ["C", "2i", 0.0272, 0.8425, 0.0928], ["C", "2i", 0.0258, 0.0371, 0.8564], ["C", "2i", 0.0692, 0.8062, 0.3877], ["C", "2i", 0.0962, 0.1419, 0.1873], ["C", "2i", 0.0953, 0.3268, 0.9424], ["C", "2i", 0.1194, 0.4047, 0.2819], ["C", "2i", 0.2031, 0.0866, 0.8425], ["C", "2i", 0.2768, 0.2164, 0.1839], ["C", "2i", 0.2702, 0.3768, 0.9273], ["C", "2i", 0.2988, 0.4847, 0.2796], ["C", "2i", 0.2977, 0.1449, 0.4682], ["C", "2i", 0.3241, 0.2571, 0.878], ["C", "2i", 0.3789, 0.3883, 0.2306], ["O", "2i", 0.159, 0.9479, 0.6093], ["O", "2i", 0.3746, 0.807, 0.9634], ["S", "2i", 0.2531, 0.9435, 0.5018], ["Cl", "2i", 0.2557, 0.6484, 0.6237], ["Cl", "2i", 0.4575, 0.9282, 0.2602]], "relaxed_in": "r²SCAN+rVV10", "starting_structure": "a measured one from the Crystallography Open Database"}, "ground_state": {"method": "r²SCAN+rVV10", "program": "our DFT code", "energy_above_hull_meV_per_atom": 301, "magnetic_order": "none"}, "notes_on_the_results": {"notes": ["The basins leave out 4% of the cell, where the density is under 0.001 electrons per bohr³."]}, "run_times": {"this_property": ["Our DFT code, r²SCAN+rVV10 single point with Bader charges (70 atoms, 60 k-points): 83 s on 16 vCPUs (Intel Xeon)."]}}